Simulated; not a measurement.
{"formula": "Cs2RbScCl6", "space_group": "Fm-3m", "property": "Bader charges", "method": {"name": "r²SCAN+rVV10, with Bader's analysis of the density", "program": "our DFT code", "known_error": "In our tests on over 100 crystals, our DFT code's and VASP's mean charges of an element differed by 0.01 e in the median, and by about 0.3 e at most, in perchlorates, where our DFT code's match a calculation with all the electrons."}, "notes": ["A Bader charge is not an oxidation state: in a salt it's usually smaller, and in an alloy it also counts how the atoms share the space.", "Our own script averages the atoms' charges, and gives any maximum of the density on a bond between two like atoms of a non-metal or metalloid to those atoms.", "The remaining notes are on the crystal's structure and ground state.", "The gap of a halide in r²SCAN+rVV10 is typically 25 to 35% too narrow, by our tests."], "values": {"mean_charges_e": {"Cs": 0.9, "Rb": 0.84, "Sc": 2.02, "Cl": -0.78}, "mean_basin_volumes_Å3": {"Cs": 42.5, "Rb": 24.9, "Sc": 9.4, "Cl": 35.5}}, "structure": {"cell": {"a": 11.026}, "sites": [["Cs", "8c", 0.25, 0.25, 0.25], ["Rb", "4a", 0, 0, 0], ["Sc", "4b", 0.5, 0.5, 0.5], ["Cl", "24e", 0.2755, 0, 0]], "relaxed_in": "r²SCAN+rVV10", "starting_structure": "a calculated one from the Materials Project"}, "ground_state": {"method": "r²SCAN+rVV10", "program": "our DFT code", "energy_above_hull_meV_per_atom": 24, "magnetic_order": "none"}, "run_times": {"this_property": ["Our DFT code, r²SCAN+rVV10 single point with Bader charges (10 atoms, 5×5×5 k-mesh): 15 s on 4 vCPUs (Intel Xeon)."]}}